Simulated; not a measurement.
{"formula": "ZrTi3Rh6", "space_group": "P2_1/m", "property": "Bader charges", "method": {"name": "r²SCAN, with Bader's analysis of the density", "program": "our DFT code", "known_error": "In our tests on over 100 crystals, our DFT code's and VASP's mean charges of an element differed by 0.01 e in the median, and by about 0.3 e at most, in perchlorates, where our DFT code's match a calculation with all the electrons."}, "notes": ["Sites are numbered by element in the order of the structure's list, and are given only where an element's atoms differ by 0.05 e or more.", "A Bader charge is not an oxidation state: in a salt it's usually smaller, and in an alloy it also counts how the atoms share the space.", "Our own script averages the atoms' charges, and gives any maximum of the density on a bond between two like atoms of a non-metal or metalloid to those atoms.", "Electrons between the atoms, as in an electride, count as an atom's unless the density has a maximum there."], "structure": {"cell": {"a": 8.129, "b": 4.091, "c": 9.083, "beta": 96.48}, "sites": [["Zr", "2e", 0.0603, 0.25, 0.3776], ["Ti", "2e", 0.2443, 0.25, 0.0466], ["Ti", "2e", 0.4404, 0.25, 0.6049], ["Ti", "2e", 0.6603, 0.25, 0.1762], ["Rh", "2e", 0.1724, 0.25, 0.7273], ["Rh", "2e", 0.3887, 0.25, 0.3169], ["Rh", "2e", 0.5286, 0.25, 0.8946], ["Rh", "2e", 0.7332, 0.25, 0.483], ["Rh", "2e", 0.8411, 0.25, 0.7901], ["Rh", "2e", 0.9348, 0.25, 0.0851]], "relaxed_in": "r²SCAN", "starting_structure": "a calculated one from the Alexandria database"}, "values": {"mean_charges_e": {"Zr": 1.67, "Ti": 1.5, "Rh": -1.03}, "charges_of_unlike_sites_e": {"Rh1": -1.11, "Rh2": -1.13, "Rh3": -1.15, "Rh4": -1.2, "Rh5": -0.66, "Rh6": -0.92}, "mean_basin_volumes_Å3": {"Zr": 13.1, "Ti": 9.1, "Rh": 18.3}}, "ground_state": {"method": "r²SCAN", "program": "our DFT code", "energy_above_hull_meV_per_atom": 20, "magnetic_order": "none"}, "run_times": {"this_property": ["Our DFT code, r²SCAN single point with Bader charges (20 atoms, 294 k-points): 45 s on 16 vCPUs (Intel Xeon)."]}}